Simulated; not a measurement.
{"step": "SiH3Br* → SiH2Br* + H*", "face": "tetragonal WSi₂(112)", "about": "Part of a network of reactions for the thermal atomic layer deposition of WSi2 on itself. The slab was cut from the crystal at rev-vdW-DF2's lattice (a = 3.226, c = 7.858 Å), and is 8.4 Å thick, with its lowest 57% of atoms held and Si outermost. In rev-vdW-DF2 it had the lowest surface energy of 19 endings of 9 low-index faces that aren't polar, each in its smallest cell, at chemical potentials midway between those of the film's equilibria with its two neighbouring solids. In rev-vdW-DF2's tests of this slab with Cl, CO and an adatom, a finer k-mesh than the energies' moved an energy of adsorption by up to 0.005 eV (0.3%), a wider cell (where the site was the same) by 0.04 eV (2.4%), and more held layers by 0.09 eV (5.5%), where the percentages are of those energies' mean size. Its outer atoms shift off their symmetric places, in patterns that lie within 0.02 eV a cell of one another. The film is taken to be this form of the crystal, though it may grow in another, or be amorphous.", "method": "Plane-wave PAW DFT in our DFT code. rev-vdW-DF2 made the structures and vibrations, from starts that learned potentials proposed, and r²SCAN+rVV10, optB88-vdW and RPBE are single points on those structures. optB88-vdW is close kin to rev-vdW-DF2, so their agreement shows little, and RPBE has no dispersion, so it binds large fragments too weakly. A star marks what is adsorbed. Each fragment is alone in its cell on a clean face, where a film that grows is crowded and rough. Energies are electronic, with no zero-point energy unless they say so. The slab is W24Si60, with its lowest 48 atoms held, in a cell of 1.24 nm² by 25 Å, with a dipole correction. Its k-mesh is 2×2 shifted for structures and 3×3 for energies, which are extrapolated from a Gaussian smearing of 0.2 eV. Each energy had a search for lower electronic states. rev-vdW-DF2's also tested for a magnet, and the other methods have spin only where it found one. Wavenumbers are with the slab held still, so by the reduced mass the stretch of a bond to one of its atoms is too low, by up to about half where that atom is much the lighter. Reactants and products are each at their lowest found, and apart, from runs that aren't among those timed here. For a metal complex that any cycle doses, a whole silane, H2, O2, O3 and N2O, that is only among the forms in which it lands from the gas. Free molecules and solids were relaxed in rev-vdW-DF2 too, in cells and meshes of their own, and each method has one cutoff for them and the slab. Atoms count as bonded within 1.22 times the sum of their covalent radii plus 0.1 Å, and hollows of different stacking aren't told apart.", "search": "The learned potential PET-MAD began 18 scans and 40 guesses with the bonds half made, and refined the lowest, which it also tried at 24 other places. Another learned potential climbed from 32 copies of the lowest tops. DFT tried 2 of the lowest paths, and a lower one may exist. Moves between sites and conformers are taken to be faster than the step. One calculator jumped between all these structures, which is the likely cause of any warning on its trajectory's energy.", "known_errors": ["Against 15 barriers of small molecules on Ru, Rh, Ir and NiAl, derived from measurements (three are those of functionals that match molecular beams, one of them RPBE), the mean absolute error was 0.41 eV (46% of the mean size) in rev-vdW-DF2, 0.50 (55%) in r²SCAN+rVV10, 0.35 (39%) in optB88-vdW and 0.16 (18%) in RPBE. On average rev-vdW-DF2 put the 7 from the gas 0.56 eV (77%) too low, the 5 splittings on the surface 0.29 eV (31%) too low and the 3 recombinations 0.28 eV (22%) too high. In rev-vdW-DF2, 29 differences between them of over 0.2 eV (0.87 on average) were 58% off, and 86% had the right sign. So rev-vdW-DF2 missed our pass mark (0.2 eV and 25%, with differences under 50% off and 85% right in sign). RPBE met it. Trends between faces are barely tested. No measured case had a halogen, a precursor or a large ligand, or was on Mo or a silicide.", "A random 162 steps were searched again on PET-MAD alone, about three times as hard and from another seed. In rev-vdW-DF2 its top was over 0.1 eV lower (about 14% of a typical barrier) in 24, and that much higher in 11. Only 10 of the lower ones were converged saddles that lead to the products, and those were at most 0.5 eV lower.", "As a test of the program alone, VASP made r²SCAN+rVV10 single points on the same structures for 1099 steps of smaller fragments without spin. Its barriers differed from our DFT code's by a mean 0.004 eV (0.6% of their mean size), and by at most 0.03."], "outcome": "The top is a saddle that was converged on DFT's forces, with a negative curvature along its mode. DFT relaxations from its two sides gave the structures before and after it. Those could stop at 0.05 eV/Å, so either may be a shelf and no true minimum.", "top_above_the_reactants_eV": {"r²SCAN+rVV10": 0.4, "optB88-vdW": 0.55, "RPBE": 0.52}, "top_above_the_free_molecule_eV": {"r²SCAN+rVV10": -0.02, "optB88-vdW": 0.1, "RPBE": 0.67, "signs": "too near zero to tell"}, "reaction_energy_eV": {"rev-vdW-DF2": -1.18, "r²SCAN+rVV10": -1.35, "optB88-vdW": -1.17, "RPBE": -1.2, "range": "0.18 eV, 15% of their mean size (0.18 eV without RPBE)", "signs": "agree"}, "rates": {"about": "By transition-state theory, at kT/h over the highest in free energy of the top and the two sides, with no tunnelling, diffusion or count of equivalent paths. Where two fragments meet, a constant is per site, and is to be multiplied by both coverages. The adsorbate's atoms vibrate harmonically on a rigid slab, with imaginary modes and those under 50 cm⁻¹ raised to that, which understates the entropy of what is loosely bound.", "°C": [200, 300, 400], "forward": {"rev-vdW-DF2_zero_point_change_to_the_top_eV": -0.04, "rev-vdW-DF2_prefactor_over_the_top_at_300_°C_per_s": "2.1e+11", "log10_rate_constant_per_s": {"rev-vdW-DF2": [7.1, 7.8, 8.3], "r²SCAN+rVV10": [7.5, 8.2, 8.6], "optB88-vdW": [5.9, 6.9, 7.5], "RPBE": [6.3, 7.1, 7.7], "range": [1.6, 1.3, 1.1], "range_without_RPBE": [1.6, 1.3, 1.1]}}, "backward": {"rev-vdW-DF2_zero_point_change_to_the_top_eV": -0.03, "rev-vdW-DF2_prefactor_over_the_top_at_300_°C_per_s": "1.7e+12", "log10_rate_constant_per_s": {"rev-vdW-DF2": [-4.7, -1.8, 0.3], "r²SCAN+rVV10": [-6.1, -2.9, -0.6], "optB88-vdW": [-5.8, -2.7, -0.4], "RPBE": [-5.8, -2.6, -0.4], "range": [1.4, 1.1, 0.9], "range_without_RPBE": [1.4, 1.1, 0.9]}}, "from_the_gas": {"about": "Of an ideal gas that is trapped at every collision, and then either leaves or takes this step, on 15 sites a nm².", "collisions_per_site_and_s_at_10_Pa": [7700.0, 7000.0, 6400.0], "log10_chance_per_collision": {"rev-vdW-DF2": [-4.5, -4.3, -4.2], "r²SCAN+rVV10": [-3.9, -3.8, -3.7], "optB88-vdW": [-5.1, -4.8, -4.6], "RPBE": [-11.1, -9.8, -8.8], "range": [7.2, 6.0, 5.1], "range_without_RPBE": [1.2, 1.0, 0.9]}}}, "in_rev-vdW-DF2": {"apart": {"SiH3Br*": "no bond to the slab", "H*": "H to 1 Si", "SiH2Br*": "Si to 1 Si"}, "along_the_path": {"before": {"eV_against_the_top_on_the_structures_mesh": -0.38, "parting_Si1–H3_Å": 1.49, "bonded": "no bond to the slab"}, "top": {"eV_against_the_top_on_the_structures_mesh": 0.0, "parting_Si1–H3_Å": 1.71, "bonded": "Si to 1 Si; H to 1 Si"}, "after": {"eV_against_the_top_on_the_structures_mesh": -0.37, "parting_Si1–H3_Å": 2.85, "bonded": "Si to 1 Si; H to 1 Si"}}, "at_the_top": {"bonds_to_the_slab_Å": {"Si1–Si(s)": [2.57], "H3–Si(s)": [1.65]}, "own_bonds_Å": {"Si1–H2": 1.49, "Si1–H3": 1.71, "Si1–H4": 1.5, "Si1–Br5": 2.26}, "bader_charge_e": -0.35, "bader_charges_e": {"Si1": 2.29, "H2": -0.63, "H3": -0.73, "H4": -0.62, "Br5": -0.66}, "work_function_eV": {"clean": 4.63, "with_it": 4.68}, "largest_move_of_a_slab_atom_Å": 0.13, "wavenumbers_cm-1": "78i 20 30 93 186 350 410 524 612 705 862 1036 1433 2027 2164", "structure_Å": "Si1 0.00 0.00 1.94; H2 1.29 0.01 2.69; H3 0.15 -1.67 1.58; H4 -0.32 1.36 1.39; Br5 -1.69 -0.48 3.37; Si(s) 0.43 -1.58 -0.04"}}, "notes": ["SiH3Br* is taken as it lands from the gas, with no full bond from its Si to the slab. A form with one may be much lower, and may be the one in which it lands on another face.", "In RPBE the reactant lies above the free molecule at this structure, so that method's rates here mean little."], "run_times": ["a search for a fragment's poses with the learned potential PET-MAD (89 atoms): 188 s on 16 vCPUs (AMD EPYC).", "a search for a step's saddles with the learned potential PET-MAD (89 atoms): 2,123 s on 16 vCPUs (AMD EPYC).", "rev-vdW-DF2 search for a saddle and its ends in our DFT code, with the learned potential PET-MAD choosing the steps, 2 runs (89 atoms): 502 to 946 s each on 16 vCPUs (AMD EPYC).", "rev-vdW-DF2 relaxation of a slab in our DFT code (84 atoms): 26 s on 16 vCPUs (AMD EPYC).", "rev-vdW-DF2 single point on a slab in our DFT code, with a search for lower electronic states, 3 runs (84 to 89 atoms): 16 to 170 s each on 16 vCPUs (AMD EPYC).", "r²SCAN+rVV10 single point on a slab in our DFT code, with a search for lower electronic states, 2 runs (84 to 89 atoms): 82 to 89 s each on 16 vCPUs (AMD EPYC).", "optB88-vdW single point on a slab in our DFT code, with a search for lower electronic states, 2 runs (84 to 89 atoms): 29 to 30 s each on 16 vCPUs (AMD EPYC).", "RPBE single point on a slab in our DFT code, with a search for lower electronic states, 2 runs (84 to 89 atoms): 19 to 70 s each on 16 vCPUs (AMD EPYC, Intel Xeon).", "searches for saddles and their ends with a learned potential, and not DFT (89 atoms): 19 s on one shared H100.", "rev-vdW-DF2 force constants of an adsorbate by finite differences in our DFT code (89 atoms): 1,061 s on 16 vCPUs (Intel Xeon)."]}